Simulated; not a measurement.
{"formula": "AgCdAlTe3", "space_group": "Cm", "property": "surface energy and band edges", "of": {"face": "(0 0 1)", "terminations": ["half a plane of Ag, with Te at 1.48 Å beneath it as cut", "half a plane of Ag, with Te at 0.68 Å beneath it as cut"]}, "method": {"name": "r²SCAN+rVV10 on a slab", "program": "dft"}, "notes": ["The cut leaves half of one plane on each side, and a face that ends in a whole plane can have very different values.", "The cut breaks 6.1 Ag–Te (2.75 to 2.79 Å) and 3.0 Cd–Te (2.86 Å) bonds per nm², for the two new faces together.", "The slab's two sides differ, so its energy and stress are their means, and any pair of numbers is in the order of the terminations.", "The slab is bare and stoichiometric. A learned potential (PET-OMat) chose its cut.", "The values leave out spin–orbit coupling.", "The remaining notes are on the crystal's structure and ground state.", "r²SCAN+rVV10 puts Cu's and Ag's filled d levels too high, so such a compound's gap is typically 0.6 to 1.1 eV too narrow, and can close."], "caution": "Some of these results are doubtful; see the notes after them.", "values": {"mean_surface_energy_J_per_m2": null, "ionisation_energy_eV": null, "electron_affinity_eV": null}, "structure": {"cell": {"a": 14.828, "b": 4.427, "c": 6.434, "beta": 115.74}, "sites": [["Ag", "2a", 0, 0, 0], ["Cd", "2a", 0.3283, 0, 0.3257], ["Al", "2a", 0.6595, 0, 0.6421], ["Te", "2a", 0.1602, 0, 0.8833], ["Te", "2a", 0.5014, 0, 0.2558], ["Te", "2a", 0.8242, 0, 0.5899]], "relaxed_in": "r²SCAN+rVV10", "starting_structure": "a calculated one, made by putting other elements into a structure from the Materials Project or the Crystallography Open Database and relaxing it with the learned potential PET-OMat", "slab": {"atoms": 48, "thickness_A": 23.2, "surface_cell": {"a": 7.74, "b": 8.85, "gamma": 106.6}}}, "ground_state": {"method": "r²SCAN+rVV10", "program": "dft", "energy_above_hull_meV_per_atom": 20, "magnetic_order": "none"}, "notes_on_the_results": {"notes": ["As cut, the slab seems to have an electric field inside, from a polar cut or from charge that passes between its sides, and it wasn't relaxed. Another termination of this face needn't have one. Such a field tilts a slab's levels, and makes its energy depend on its thickness. So its figures are unreliable, and none is given as a value."], "on_the_method": {"known_error": "None applies, since it gives no value."}}, "run_times": {"this_property": ["The learned potential PET-OMat, first guess at the structure, which DFT may not use (6 atoms): 8 s on 4 vCPUs (AMD EPYC).", "The learned potential PET-OMat, screening and relaxations of candidate slabs, 5 runs (at most 128 atoms): from 44 s (1 face) to 3.7 min (15 faces) on 16 vCPUs (AMD EPYC), summing to 7.7 min.", "r²SCAN+rVV10 relaxation in a fixed cell (30 atoms, 8 k-points, cell with vacuum, 6 steps): 86 s on 4 vCPUs (AMD EPYC 9R45).", "r²SCAN+rVV10 single point, 2 runs: 17 s (6 atoms, 240 k-points) and 3.5 min (30 atoms, 15 k-points, cell with vacuum) on 4 vCPUs.", "r²SCAN+rVV10 single point (6 atoms, 1,170 k-points): 4 s on one H100 GPU.", "r²SCAN+rVV10 relaxation in a fixed cell (48 atoms, 8 k-points, cell with vacuum, 7 steps): 84 s on 16 vCPUs (AMD EPYC).", "r²SCAN+rVV10 single point, 24 runs: from 9 s (12 atoms, 96 k-points) to 4.7 min (72 atoms, 35 k-points, cell with vacuum) on 16 vCPUs (AMD EPYC), summing to 31 min.", "r²SCAN+rVV10 single point, 3 runs (6 atoms): from 20 s (168 k-points) to 29 s (210 k-points) on 4 vCPUs (AMD EPYC), summing to 75 s.", "r²SCAN+rVV10 single point with band energies (48 atoms, 15 k-points, bands at 17 k-points, cell with vacuum): 2.2 min on 16 vCPUs (AMD EPYC).", "r²SCAN+rVV10 single point with band energies, 2 runs (6 atoms, bands at 1 k-point): 9 s (72 k-points) and 14 s (135 k-points) on 4 vCPUs (AMD EPYC).", "HSE06 single point with band energies (6 atoms, 72 k-points, bands at 2 k-points): 17 s on 16 vCPUs (AMD EPYC).", "HSE06 single point (6 atoms, 72 k-points): 35 s on 16 vCPUs (AMD EPYC).", "HSE06 single point (30 atoms, 6 k-points, cell with vacuum): 1.7 min on 16 vCPUs (AMD EPYC).", "Together these used 12 vCPU-hours and 4 s of an H100.", "These runs were for 8 cuts of its faces together."]}}